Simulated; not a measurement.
{"formula": "SrInIO6", "space_group": "P-31c", "property": "orbital make-up of the electronic states", "method": {"name": "r²SCAN, with Löwdin's projections of the states", "program": "our DFT code", "known_error": "In our tests on 61 crystals, our DFT code and VASP agreed within 0.05 eV on a centre and 1 point on a share nine times in ten, but another choice of orbitals often changes a share by 10 to 60% of itself, and typically moves a centre by 0.1 eV, or by 0.3 for an early metal's d and 0.7 for a metal's p."}, "notes": ["Our DFT code projects the states on free atoms' orbitals, made orthogonal by Löwdin's method, and our own script averages over energy, so counts and shares are approximate.", "A shell's centre is the mean energy of the middle 80% of its filled states, over all its element's atoms, and its marks are the means around their 10% and 90% points. Its count includes its share of the bonds, so a formally empty shell has one too.", "What a shell has below the lowest energy that is counted, as in the 2s bands of N, O and F, is left out, so its count can be short.", "Energies are from the valence-band top, and states are counted down to −12 eV, or −17 for In 5s. A shell may have gaps between its marks, so its centre is a mean and needn't be a level. Weight in a distant band can pull a mark far out, and the centre too.", "The shares of the highest filled and the lowest empty state are means over any states that are degenerate with them. Those within 0.3 eV can differ, since a flatter band nearby can outweigh that state.", "The empty d shell of Sr is projected on for the shares, and not for the counts.", "The d shell of Sr is wide enough to take in part of the neighbours' states, so its weight in the filled states can be too high.", "These states are calculated without spin–orbit coupling, which would split I 5p and In 5p.", "The remaining notes are on the crystal's structure and ground state.", "The gap in r²SCAN is typically 20 to 30% too narrow, by our tests."], "caution": "Some of these results are doubtful; see the notes after them.", "structure": {"cell": {"a": 5.412, "c": 10.489}, "sites": [["Sr", "2b", 0, 0, 0], ["In", "2c", "1/3", "2/3", 0.25], ["I", "2d", "2/3", "1/3", 0.25], ["O", "12i", 0.0384, 0.3915, 0.6466]], "relaxed_in": "r²SCAN", "starting_structure": "a calculated one from the Alexandria database"}, "values": {"filled_shells": {"In 5s": {"electrons_per_atom": 0.5, "centre_eV": -4.79, "lower_mark_eV": -7.9, "upper_mark_eV": -3.9}, "In 5p": {"electrons_per_atom": 0.7, "centre_eV": -3.19, "lower_mark_eV": -6.2, "upper_mark_eV": -1.5}, "I 5p": {"electrons_per_atom": 1.4, "centre_eV": -5.63, "lower_mark_eV": -5.9, "upper_mark_eV": -5.2}, "O 2p": {"electrons_per_atom": 5.0, "centre_eV": -2.02, "lower_mark_eV": -5.4, "upper_mark_eV": -0.2}}, "shares_within_0.3_eV_of_the_valence_band_top_percent": {"O 2p": 96, "Sr 4d": 1, "the rest": 2}, "shares_within_0.3_eV_of_the_conduction_band_bottom_percent": {"O 2p": 36, "In 5s": 11, "Sr 4d": 1, "the rest": 52}, "shares_of_the_highest_filled_state_percent": {"O 2p": 97, "Sr 4d": 1, "the rest": 2}, "shares_of_the_lowest_empty_state_percent": {"O 2p": 32, "In 5s": 11, "the rest": 56}}, "ground_state": {"method": "r²SCAN", "program": "our DFT code", "energy_above_hull_meV_per_atom": 0, "magnetic_order": "none"}, "notes_on_the_results": {"notes": ["The rest of the states lies in shells that aren't named, such as most elements' outer s, or in no orbital, as between the atoms. At the conduction-band bottom it is so large that the named shells are a poor description. Most metals' empty p shells aren't projected on, so their neighbours' counts and shares take in part of that weight."]}, "run_times": {"this_property": ["Our DFT code, r²SCAN single point with density of states, 2 runs (18 atoms, 108 k-points, 864-point k-mesh for the density of states): 27 to 42 s each on 16 vCPUs (Intel Xeon).", "Of these, the runs added for the analysis of the shells (methods run: r²SCAN) used 7.2 vCPU-minutes.", "Of these, the runs added for the analysis of the band edges (methods run: r²SCAN) used 11 vCPU-minutes.", "A calculation may also rest on runs that weren't added for it."]}}